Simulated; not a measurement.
{"material": "Ti₂Cu₃ on AlGaSb₂(001)", "family": "metallic compounds on III–V and II–VI semiconductors", "design": {"semiconductor": "AlGaSb2", "face": "(001)", "contact": "Ti2Cu3"}, "name": "Ti₂Cu₃ on AlGaSb₂(001)", "semiconductor": "AlGaSb2", "semiconductor_face": "(001)", "contact": "Ti2Cu3", "contact_structure": "relaxed from COD 1525232", "contact_space_group": "P4/nmm", "spin": "none, so any magnetic order is left out", "terminating_element": null, "segregated_element": null, "method": "Periodic cells of alternating semiconductor and contact, each with two interfaces and its own orientation of the contact, which takes the strain. The learned potential PET-MAD chose each cell's endings and arrangement. Our DFT code then relaxed all but the semiconductor's middle in r²SCAN (with that build's own PAW datasets, at 480 eV). That build's own runs of the bulk crystals set its energies and levels against tables of the crystals' lattices, energies of formation and HSE06 band edges. Those tables and the comparison with measurements were made beforehand, with older builds of our DFT code. A barrier joins r²SCAN's Fermi level to the bulk's HSE06 band edges through the electrostatic potential in that middle, with spin–orbit coupling in the valence edge. It and the interface energy are means of the cell's two interfaces. The interface energy is against the bulk semiconductor and the strained contact, whose strain energy is the learned potential's, at the chemical potentials given, which are in the middle of any range that is left free, and against the pure element for any added atoms. That with no reservoir has each cell at the potentials that favour it least, of those that the two crystals allow with the difference between the two mixed elements held as given. A relaxation has settled once its forces are under 0.12 eV/Å and the next step promises under 0.03 eV, or once they are under 0.35 eV/Å and two steps have gained under 0.03 eV.", "check_against_measurements": {"summary": "This method failed its comparison with measurements on such contacts. Against 47 published barriers of cleanly laid contacts on III–V crystals, nearly all pure metals and two on an antimony-covered face, it was 0.30 eV off (root mean square), and 0.19 eV too low on average. The difference between two contacts on one crystal was 0.22 eV off, which is worse than the 0.17 eV of predicting none, though the difference between two semiconductors under one metal did beat that. These compounds, the ordered alloys and interface energies are unchecked. So these values are this method's, and aren't known to be a real contact's.", "properties": {}}, "notes": ["every interface is clean and at 0 K; the search lets the outer 3 to 4 Å of each crystal mix, which for a reactive metal can take up most or all of the contact, as that may be only 11 Å thick", "the search is short and can miss the lowest arrangement, and the barriers have no image lowering or band bending", "the k-mesh is shifted to leave out the zone's centre, so states at a band's very edge aren't sampled; a negative barrier means that the Fermi level lies in the band, and its size is rough", "VASP supplied the band edges' small steps from the k-mesh to the true extrema, and the spin–orbit shift", "the two mixed elements' chemical potentials differ as the energies of formation of AlSb and GaSb do, or as nearly as the contact allows", "AlGaSb₂ is an ordered crystal, which stands for the alloy with equal parts", "a parent compound's calculated gap is 0.2 to 0.4 eV too narrow, so this crystal's is probably narrower than the real alloy's"], "caution": "Some of these results are doubtful; see the notes after them.", "electron_barrier_eV": 0.02, "hole_barrier_eV": 0.83, "hse06_band_gap_eV": 0.85, "interface_energy_J_per_m2": 0.33, "interface_energy_with_no_reservoir_J_per_m2": 0.63, "values_are": "means over the cells", "cells_without_a_result": 0, "barrier_standard_error_eV": 0.14, "barrier_standard_error_is": "from the 0.14 eV by which such a contact's cells usually scatter", "chemical_potentials_against_the_elements_eV": {"Al": -0.3, "Ga": -0.23, "Sb": -0.23, "Ti": -0.16, "Cu": -0.11}, "cells": [{"contact_face": "(001)", "contact_strains_percent": [-1.3, -1.3], "area_angstrom2": 38.0, "formula": "Al8Cu28Ga8Sb17Ti26", "electron_barrier_eV": 0.02, "hole_barrier_eV": 0.83, "interface_energy_J_per_m2": 0.33, "rough_electron_barriers_at_the_semiconductors_upper_and_lower_faces_from_the_field_in_its_middle_eV": [0.07, -0.03], "depth_of_the_deepest_atom_whose_bonding_differs_from_the_bulks_angstrom": 4.6, "k_mesh": [4, 4, 1], "largest_force_eV_per_angstrom": 0.11, "relaxation_settled": true, "thickest_mixed_layer_angstrom": 1.8, "contact_atoms": 54, "contact_atoms_over_3.6_angstrom_from_the_semiconductors": 38, "structure_from_the_learned_potential": {"lattice_angstrom": [[4.358, 4.358, 0.0], [-4.358, 4.358, 0.0], [0.02, -2.06, 43.813]], "species": ["Ti", "Ti", "Ti", "Ti", "Ti", "Ti", "Ti", "Ti", "Cu", "Cu", "Sb", "Sb", "Ti", "Al", "Sb", "Sb", "Ga", "Ga", "Sb", "Sb", "Al", "Al", "Sb", "Sb", "Ga", "Ga", "Sb", "Sb", "Al", "Al", "Sb", "Sb", "Ga", "Ga", "Sb", "Sb", "Al", "Al", "Sb", "Sb", "Al", "Cu", "Ti", "Sb", "Cu", "Ga", "Ga", "Ti", "Ti", "Ti", "Ti", "Ti", "Ti", "Ti", "Ti", "Cu", "Cu", "Cu", "Cu", "Cu", "Cu", "Cu", "Cu", "Ti", "Ti", "Ti", "Ti", "Cu", "Cu", "Cu", "Cu", "Cu", "Cu", "Cu", "Cu", "Ti", "Ti", "Ti", "Ti", "Cu", "Cu", "Cu", "Cu", "Cu", "Cu", "Cu", "Cu"], "cartesian_positions_angstrom": [[-2.162, 4.352, -15.738], [2.153, 4.368, -15.733], [0.006, 6.523, -15.708], [-0.014, 2.198, -15.678], [0.0, 8.706, -14.015], [-2.171, 6.538, -13.977], [2.159, 6.542, -13.883], [-0.006, 4.376, -13.832], [-0.011, 2.076, -12.308], [0.004, 6.68, -12.217], [2.383, 4.261, -12.021], [-2.394, 4.468, -12.008], [-0.001, 4.36, -10.737], [-2.167, 2.181, -10.516], [-0.221, 6.603, -9.266], [0.244, 2.113, -9.273], [-0.001, 0.005, -7.635], [-0.001, 4.348, -7.713], [2.179, 4.358, -6.152], [-2.179, 4.358, -6.152], [2.179, 2.179, -4.608], [2.179, 6.537, -4.608], [0.0, 6.537, -3.064], [0.0, 2.179, -3.064], [0.0, 0.0, -1.532], [0.0, 4.358, -1.532], [2.179, 4.358, 0.0], [-2.179, 4.358, 0.0], [2.179, 2.179, 1.544], [2.179, 6.537, 1.544], [0.0, 6.537, 3.088], [0.0, 2.179, 3.088], [0.0, 0.0, 4.62], [0.0, 4.358, 4.62], [2.179, 4.358, 6.152], [-2.179, 4.358, 6.152], [2.192, 2.173, 7.657], [2.169, 6.547, 7.678], [0.021, 2.275, 9.196], [-0.016, 6.385, 9.26], [4.15, 4.358, 10.706], [0.187, 4.297, 10.856], [-2.122, 2.154, 11.012], [-2.156, 4.697, 12.047], [-0.237, 6.619, 12.178], [2.149, 4.21, 12.351], [0.071, 2.364, 12.648], [-2.273, 2.334, 13.925], [-0.002, 8.688, 13.932], [0.034, 4.634, 13.999], [-2.082, 6.577, 14.131], [-0.005, 2.292, 15.627], [2.202, 4.485, 15.729], [-2.174, 4.449, 15.837], [0.034, 6.662, 15.868], [-2.108, 2.266, 17.24], [-0.012, 0.171, 17.227], [0.039, 4.432, 17.213], [2.145, 2.309, 17.203], [0.023, 2.303, 18.504], [-2.164, 4.474, 18.486], [2.191, 4.464, 18.497], [0.013, 6.658, 18.489], [-2.164, 2.295, 19.897], [0.014, 0.12, 19.895], [0.013, 4.478, 19.893], [2.194, 2.295, 19.894], [0.017, 2.299, 21.31], [-2.163, 4.476, 21.305], [2.194, 4.475, 21.307], [0.016, 6.657, 21.304], [-2.165, 2.299, 22.566], [0.017, 0.119, 22.565], [0.015, 4.481, 22.566], [2.197, 2.297, 22.566], [0.014, 2.3, 23.976], [-2.164, 4.479, 23.982], [2.193, 4.479, 23.978], [0.014, 6.658, 23.982], [-2.168, 2.302, 25.376], [0.018, 0.116, 25.381], [0.015, 4.484, 25.386], [2.201, 2.298, 25.374], [0.018, 2.293, 26.621], [-2.17, 4.482, 26.654], [2.204, 4.479, 26.637], [0.015, 6.667, 26.661]]}, "structure_relaxed_in_r2scan": {"lattice_angstrom": [[4.358, 4.358, 0.0], [-4.358, 4.358, 0.0], [0.021, -2.064, 43.737]], "species": ["Ti", "Ti", "Ti", "Ti", "Ti", "Ti", "Ti", "Ti", "Cu", "Cu", "Sb", "Sb", "Ti", "Al", "Sb", "Sb", "Ga", "Ga", "Sb", "Sb", "Al", "Al", "Sb", "Sb", "Ga", "Ga", "Sb", "Sb", "Al", "Al", "Sb", "Sb", "Ga", "Ga", "Sb", "Sb", "Al", "Al", "Sb", "Sb", "Al", "Cu", "Ti", "Sb", "Cu", "Ga", "Ga", "Ti", "Ti", "Ti", "Ti", "Ti", "Ti", "Ti", "Ti", "Cu", "Cu", "Cu", "Cu", "Cu", "Cu", "Cu", "Cu", "Ti", "Ti", "Ti", "Ti", "Cu", "Cu", "Cu", "Cu", "Cu", "Cu", "Cu", "Cu", "Ti", "Ti", "Ti", "Ti", "Cu", "Cu", "Cu", "Cu", "Cu", "Cu", "Cu", "Cu"], "cartesian_positions_angstrom": [[-2.158, 4.352, -15.704], [2.148, 4.372, -15.7], [0.004, 6.518, -15.7], [-0.014, 2.205, -15.684], [-0.002, 8.711, -14.023], [-2.178, 6.539, -13.981], [2.166, 6.545, -13.896], [-0.008, 4.373, -13.812], [-0.038, 2.099, -12.319], [0.028, 6.638, -12.266], [2.392, 4.227, -11.987], [-2.404, 4.504, -11.976], [-0.002, 4.352, -10.705], [-2.169, 2.18, -10.588], [-0.241, 6.575, -9.238], [0.255, 2.142, -9.23], [-0.0, 0.0, -7.654], [0.0, 4.356, -7.678], [2.179, 4.358, -6.152], [-2.179, 4.358, -6.152], [2.179, 2.179, -4.608], [2.179, 6.537, -4.608], [0.0, 6.537, -3.064], [0.0, 2.179, -3.064], [0.0, 0.0, -1.532], [0.0, 4.358, -1.532], [2.179, 4.358, 0.0], [-2.179, 4.358, 0.0], [2.179, 2.179, 1.544], [2.179, 6.537, 1.544], [0.0, 6.537, 3.088], [0.0, 2.179, 3.088], [0.0, 0.0, 4.62], [0.0, 4.358, 4.62], [2.179, 4.358, 6.152], [-2.179, 4.358, 6.152], [2.218, 2.168, 7.673], [2.185, 6.546, 7.681], [0.028, 2.305, 9.174], [0.008, 6.432, 9.281], [4.134, 4.368, 10.724], [0.225, 4.317, 10.856], [-2.031, 2.159, 11.026], [-2.153, 4.712, 12.04], [-0.227, 6.658, 12.178], [2.165, 4.239, 12.354], [0.085, 2.341, 12.645], [-2.331, 2.33, 13.945], [0.009, 8.716, 13.982], [0.04, 4.611, 14.028], [-2.06, 6.585, 14.146], [-0.008, 2.289, 15.68], [2.201, 4.482, 15.768], [-2.17, 4.446, 15.837], [0.034, 6.662, 15.884], [-2.12, 2.268, 17.258], [-0.0, 0.17, 17.238], [0.032, 4.436, 17.225], [2.148, 2.295, 17.214], [0.024, 2.307, 18.503], [-2.162, 4.47, 18.493], [2.191, 4.454, 18.498], [0.01, 6.659, 18.497], [-2.162, 2.29, 19.885], [0.016, 0.121, 19.88], [0.015, 4.477, 19.879], [2.196, 2.291, 19.881], [0.017, 2.301, 21.307], [-2.165, 4.471, 21.31], [2.194, 4.47, 21.309], [0.016, 6.659, 21.307], [-2.164, 2.293, 22.54], [0.015, 0.12, 22.539], [0.015, 4.481, 22.538], [2.197, 2.293, 22.54], [0.016, 2.298, 23.958], [-2.164, 4.475, 23.967], [2.195, 4.475, 23.966], [0.016, 6.656, 23.963], [-2.171, 2.3, 25.352], [0.019, 0.111, 25.35], [0.012, 4.485, 25.351], [2.204, 2.294, 25.352], [0.017, 2.294, 26.578], [-2.167, 4.478, 26.619], [2.199, 4.476, 26.603], [0.015, 6.661, 26.629]]}}], "notes_on_the_results": {"notes": ["at electron barriers under 0.15 eV the Fermi level is inside r²SCAN's own conduction band, whose electrons may hold the barrier up", "in its cell the two crystals have mixed, so the interface isn't abrupt: the barrier there is that of the mixed layer found, and not of the contact's own crystal and face, and the interface energy includes the heat of that reaction, as far as this thin cell and short search let it go", "the search could add or remove atoms at the chemical potentials given, as if from a reservoir, and the interface energy includes what that gained; had the two crystals been their only source, with pure elements left over or the alloy's proportions shifted, the same cells would give 0.63 J/m², or less if those elements reacted in turn", "along (001) this ordered alloy is a stack of pure planes, and the search tried only three of each face's four endings, so which parent compound's layer meets the contact, and a surplus of up to a plane, may come from that limit or from only a slight preference"]}, "run_times": ["structure search with the learned potential PET-MAD (87 atoms): 447 s on 16 vCPUs (AMD EPYC).", "r²SCAN relaxation of a contact's cell in our DFT code (87 atoms): 127 s on 16 vCPUs (Intel Xeon).", "r²SCAN single point of a contact's cell in our DFT code (87 atoms): 200 s on 16 vCPUs (Intel Xeon).", "r²SCAN single point of the bulk semiconductor in our DFT code (4 atoms): 7 s on 16 vCPUs (Intel Xeon).", "r²SCAN single points of the bulk references in our DFT code, 5 runs (1 to 10 atoms): 4 to 8 s each on 8 vCPUs (AMD EPYC, Intel Xeon).", "r²SCAN single points of the bulk references in our DFT code, 2 runs (1 to 2 atoms): 5 to 6 s each on 16 vCPUs (AMD EPYC)."]}